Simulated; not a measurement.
{"formula": "Co3Pt", "space_group": "Pmmm", "property": "relaxed structure and formation energy", "method": {"name": "r²SCAN", "program": "dft", "known_error": "On magnetic metals in our tests, it missed measured formation enthalpies by 0.08 eV per atom and volumes by 2% on average. Its competing phases and elements may have used any of our builds. Put on one zero, their energies agreed within 0.13 meV per atom in nine of ten, but about one magnetic run in fifty ended in another state."}, "notes": ["A learned potential took the relaxation's first steps, and DFT finished it. No distortion of lower symmetry was looked for, except any that an order of spins or orbitals brings, so the crystal may be unstable against one.", "The values with spin–orbit coupling rest on a further run, with no atom moved and the spins started along c. All the others leave it out.", "The hull is built from a list of measured and predicted phases of these elements, in the same method. Most of those were relaxed by a learned potential and then loosely by DFT, which in a few left the potential's cell as it was.", "In our tests the cohesive energies of 22 transition metals missed by 0.4 eV per atom on average, and a compound carries its elements' errors in proportion.", "The states at the Fermi level are averaged over about 0.1 eV.", "A label such as Co1 counts that element's sites, in the structure's order.", "The formation energy is relative to ferromagnetic fcc Co (lower in r²SCAN than its usual form) and fcc Pt.", "r²SCAN puts the magnetic metals Cr, Fe and Co too low in energy beside many of their compounds, so one that has been made can seem unstable, most of all where that element is among its competing phases. In our tests, the formation energies of CoSb, Co₂P, Zr₂Co, HfCo₂, FeGe, FeSi and Cr₃Si lay about 0.1 to 0.2 eV per atom above measured ones, but those of Pt's alloys with Cr or Fe (CrPt₃, FePt, FePt₃ and Fe₃Pt) lay about as far below.", "r²SCAN can give a metal moments that are too large, or that the real one lacks, and can choose the wrong order."], "caution": "Some of these results are doubtful; see the notes after them.", "values": {"formation_energy_eV_per_atom": -0.055, "energy_above_hull_meV_per_atom": 62, "cohesive_energy_eV_per_atom": 5.02, "band_gap_eV": 0.0, "states_at_fermi_level_per_eV_per_atom": 0.73, "unenhanced_sommerfeld_coefficient_mJ_per_K2_per_mol_of_atoms": 1.71, "density_g_per_cm3": 12.73, "volume_Å3_per_atom": 12.12, "magnetic_order": "ferromagnetic", "kind_of_order_is_decided_in_this_method": true, "net_moment_μB_per_formula_unit": 6.23, "formation_energy_with_spin_orbit_eV_per_atom": -0.05, "band_gap_with_spin_orbit_eV": 0.0, "states_at_fermi_level_with_spin_orbit_per_eV_per_atom": 0.75, "dimensions_of_bonding": 3, "is_polar": false, "nearest_neighbours_Å": {"Co–Co": 2.36, "Co–Pt": 2.63}, "neighbours": {"Co1": "10 Co (8 at 2.48 and 2 at 2.65 Å) and 2 Pt at 2.65 Å [cuboctahedron]", "Co2": "8 Co at 2.36 to 2.94 Å and 4 Pt at 2.63 Å [cuboctahedron]", "Pt": "10 Co (8 at 2.63 and 2 at 2.65 Å) and 2 Pt at 2.65 Å [cuboctahedron]"}, "lowest_mixture_of_other_formulas": [{"formula": "CoPt", "space_group": "P4/mmm", "share_of_atoms": 0.5, "formation_energy_eV_per_atom": -0.136, "structure_is_from": "the Materials Project"}, {"formula": "Co", "share_of_atoms": 0.5}], "energy_above_that_mixture_meV_per_atom": 13}, "structure": {"cell": {"a": 2.654, "b": 3.449, "c": 5.297}, "sites": [["Co", "1a", 0, 0, 0], ["Co", "2t", 0.5, 0.5, 0.2228], ["Pt", "1c", 0, 0, 0.5]], "relaxed_in": "r²SCAN", "before_relaxation": {"source": "a calculated one from the Alexandria database", "space_group": "Pmmm", "cell": {"a": 2.625, "b": 3.577, "c": 5.233}, "sites": [["Co", "1a", 0, 0, 0], ["Co", "2t", 0.5, 0.5, 0.2263], ["Pt", "1c", 0, 0, 0.5]]}}, "notes_on_the_results": {"notes": ["The crystal lies 62 meV per atom above another structure of this formula, one from the Materials Project in space group P6_3/mmc. That structure has a formation energy of −0.117 eV per atom and 12.0 Å³ per atom, and is listed with 8 atoms in its primitive cell. On its own mesh of k-points, that structure's gap is zero in r²SCAN."]}, "run_times": {"relaxation_and_ground_state": ["The learned potential PET-OMat, first guess at the structure, which DFT may not use (4 atoms): 7 s on 4 vCPUs (Intel Xeon).", "r²SCAN single point, 25 runs: from 6 s (4 atoms, 180 k-points, spin-polarised) to 57 s (8 atoms, 352 k-points, spin-polarised, light settings) on 4 vCPUs (Intel Xeon), summing to 11 min.", "r²SCAN single point (8 atoms, 864 k-points, spin-polarised): 17 s on 16 vCPUs (Intel Xeon).", "r²SCAN relaxation, 5 runs (spin-polarised): from 10 s (8 atoms, 378 k-points, 6 steps) to 48 s (4 atoms, 4,212 k-points, 6 steps) on 16 vCPUs, summing to 1.9 min.", "r²SCAN single point with band energies (4 atoms, 4,212 k-points, bands at 695 k-points, spin-polarised): 18 s on 16 vCPUs (AMD EPYC).", "r²SCAN single point with density of states (4 atoms, 2,916 k-points, spin-polarised): 10 s on 16 vCPUs (AMD EPYC).", "r²SCAN+SOC single point with density of states (4 atoms, 2,916 k-points): 31 s on 16 vCPUs (AMD EPYC).", "Together these used 95 vCPU-minutes."]}}